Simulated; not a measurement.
{"formula": "CaRh3Ge2", "space_group": "P6/mmm", "property": "orbital make-up of the electronic states", "method": {"name": "r²SCAN, with Löwdin's projections of the states", "program": "our DFT code", "known_error": "In our tests on 61 crystals, our DFT code and VASP agreed within 0.05 eV on a centre and 1 point on a share nine times in ten, but another choice of orbitals often changes a share by 10 to 60% of itself, and typically moves a centre by 0.1 eV, or by 0.3 for an early metal's d and 0.7 for a metal's p."}, "notes": ["Our DFT code projects the states on free atoms' orbitals, made orthogonal by Löwdin's method, and our own script averages over energy, so counts and shares are approximate.", "A shell's centre is the mean energy of the middle 80% of its filled states, over all its element's atoms, and its marks are the means around their 10% and 90% points. Its count includes its share of the bonds, so a formally empty shell has one too.", "Energies are from the Fermi level, and states are counted down to −12 eV, or −17 for Ge 4s and Ge 4p. A shell may have gaps between its marks, so its centre is a mean and needn't be a level. Weight in a distant band can pull a mark far out, and the centre too.", "Densities of states are of both spins, and are converged to about 5%, except beside narrow peaks and in dips. Those at the Fermi level are averaged over about 0.1 eV, so beside a steep edge they take in its tail.", "The rest of the states lies in shells that aren't named, such as most elements' outer s, or in no orbital, as between the atoms. Most metals' empty p shells aren't projected on, so their neighbours' counts and shares take in part of that weight.", "The empty d shell of Ca is projected on for the shares, and not for the counts.", "The d shell of Ca is wide enough to take in part of the neighbours' states, so its weight at the Fermi level can be too high."], "structure": {"cell": {"a": 5.635, "c": 3.715}, "sites": [["Ca", "1a", 0, 0, 0], ["Rh", "3g", 0.5, 0, 0.5], ["Ge", "2c", "1/3", "2/3", 0]], "relaxed_in": "r²SCAN", "starting_structure": "a calculated one from the Open Quantum Materials Database"}, "values": {"filled_shells": {"Rh 4d": {"electrons_per_atom": 8.5, "centre_eV": -2.54, "lower_mark_eV": -4.9, "upper_mark_eV": -0.9}, "Ge 4s": {"electrons_per_atom": 1.4, "centre_eV": -9.5, "lower_mark_eV": -10.8, "upper_mark_eV": -4.9}, "Ge 4p": {"electrons_per_atom": 2.8, "centre_eV": -3.93, "lower_mark_eV": -6.0, "upper_mark_eV": -1.0}}, "states_at_the_fermi_level_per_eV_per_atom": 0.36, "mean_states_per_eV_per_atom_in_ranges_from_the_fermi_level": {"−1.5 to 0 eV": 0.9, "−0.3 to 0 eV": 0.32, "0 to 0.3 eV": 0.37, "0 to 1.5 eV": 0.38}, "shares_at_the_fermi_level_percent": {"Rh 4d": 57, "Ge 4p": 25, "Ca 3d": 5, "Ge 4s": 3, "the rest": 10}, "states_at_the_fermi_level_per_eV_per_atom_of_its_element": {"Ca 3d": 0.12, "Rh 4d": 0.41, "Ge 4s": 0.034, "Ge 4p": 0.26}}, "ground_state": {"method": "r²SCAN", "program": "our DFT code", "energy_above_hull_meV_per_atom": 11, "magnetic_order": "none"}, "notes_on_the_results": {"notes": ["Within 1.5 eV of the Fermi level the density of states, per eV and atom and averaged over about 0.1 eV, is highest (1.73) at the lower end of that range. Within 1.5 eV of the Fermi level it is lowest (0.15) at +0.65 eV.", "The remaining notes are on the crystal's structure and ground state.", "The crystal lies 11 meV per atom above another structure of this formula, one from our own calculations in space group Imma."]}, "run_times": {"this_property": ["Our DFT code, r²SCAN single point with density of states, 2 runs (6 atoms, 490 k-points, 3,528-point k-mesh for the density of states): 27 to 28 s each on 4 vCPUs (AMD EPYC).", "Of these, the runs added for the analysis of the shells (methods run: r²SCAN) used 1.8 vCPU-minutes.", "Of these, the runs added for the analysis of the Fermi level (methods run: r²SCAN) used 1.9 vCPU-minutes.", "A calculation may also rest on runs that weren't added for it."]}}